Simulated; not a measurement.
{"formula": "Ba2NpCmO6", "space_group": "C2/m", "property": "orbital make-up of the electronic states", "method": {"name": "r²SCAN+U (U = 1 eV on Np), with Löwdin's projections of the states", "program": "dft", "known_error": "We haven't tested it with a U on an f shell, and without a U another choice of orbitals often changes a share by 10 to 60% of itself, and typically moves a centre by 0.1 eV, or by 0.3 for an early metal's d and 0.7 for a metal's p."}, "notes": ["The DFT code projects the states on free atoms' orbitals, made orthogonal by Löwdin's method, and our own script averages over energy, so counts and shares are approximate.", "A shell's centre is the mean energy of the middle 80% of its filled states, over all its element's atoms, and its marks are the means around their 10% and 90% points. Its count includes its share of the bonds, so a formally empty shell has one too.", "What a shell has below the lowest energy that is counted, as in the 2s bands of N, O and F, is left out, so its count can be short.", "Energies are from the valence-band top, and states are counted down to −12 eV, or −17 for Ba 5p. A shell may have gaps between its marks, so its centre is a mean and needn't be a level. Weight in a distant band can pull a mark far out, and the centre too.", "The U lowers the filled states of the shell that it acts on and raises the empty ones, so these figures depend on its size.", "In reality the 5f states of Np and Cm are much changed by spin–orbit coupling and by correlation, which are left out, so their figures are only a rough guide.", "The shares of the highest filled and the lowest empty state are means over any states that are degenerate with them. Those within 0.3 eV can differ, since a flatter band nearby can outweigh that state.", "The rest of the states lies in shells that aren't named, such as most elements' outer s, or in no orbital, as between the atoms. Most metals' empty p shells aren't projected on, so their neighbours' counts and shares take in part of that weight.", "The empty d shell of Ba is projected on for the shares, and not for the counts.", "The d shells of Ba, Np and Cm are wide enough to take in part of the neighbours' states, so their weight in the filled states can be too high.", "These states are calculated without spin–orbit coupling, which would split Ba 5p.", "The remaining notes are on the crystal's structure and ground state.", "Nearly all the compounds of Cm from which the hull is built are copies of like elements' compounds, so a missing competing phase is likelier than usual.", "The ground state's moments on neptunium are the spins alone, without the orbital moments that spin–orbit coupling brings. The real moments on neptunium, and their order, may be quite different, or they may vanish.", "With spin–orbit coupling a gap in r²SCAN+U is usually too narrow, so it needn't be nearer the real one than the gap without.", "r²SCAN+U can choose the wrong magnetic order, or give one to a crystal that really has none."], "caution": "The crystal's structure or ground state is in some doubt; see the notes after the results.", "values": {"filled_shells": {"Ba 5p": {"electrons_per_atom": 5.9, "centre_eV": -12.28, "lower_mark_eV": -12.5, "upper_mark_eV": -11.6}, "Np 6d": {"electrons_per_atom": 1.6, "centre_eV": -4.02, "lower_mark_eV": -4.6, "upper_mark_eV": -3.2}, "Np 5f": {"electrons_per_atom": 3.6, "centre_eV": -1.77, "lower_mark_eV": -3.5, "upper_mark_eV": -0.2}, "Cm 6d": {"electrons_per_atom": 1.2, "centre_eV": -3.61, "lower_mark_eV": -4.6, "upper_mark_eV": -2.4}, "Cm 5f": {"electrons_per_atom": 7.1, "centre_eV": -1.42, "lower_mark_eV": -3.0, "upper_mark_eV": -0.7}, "O 2p": {"electrons_per_atom": 4.8, "centre_eV": -3.09, "lower_mark_eV": -4.3, "upper_mark_eV": -1.9}}, "shares_within_0.3_eV_of_the_valence_band_top_percent": {"Np 5f": 67, "O 2p": 22, "Cm 5f": 7, "Ba 5d": 2, "Cm 6d": 1, "the rest": 1}, "shares_within_0.3_eV_of_the_conduction_band_bottom_percent": {"Np 5f": 82, "O 2p": 10, "Cm 6d": 3, "Ba 5d": 2, "the rest": 3}, "shares_of_the_highest_filled_state_percent": {"Np 5f": 59, "O 2p": 27, "Cm 5f": 11, "Ba 5d": 1, "the rest": 2}, "shares_of_the_lowest_empty_state_percent": {"Np 5f": 75, "O 2p": 11, "Cm 6d": 7, "Ba 5d": 3, "the rest": 3}, "other_spins_edge_below_the_valence_band_top_eV": 1.65, "other_spins_edge_above_the_conduction_band_bottom_eV": 0.68, "top_and_bottom_have_opposite_spins": false}, "structure": {"cell": {"a": 10.749, "b": 6.192, "c": 6.268, "beta": 125.58}, "sites": [["Ba", "4i", 0.2494, 0, 0.7394], ["Np", "2a", 0, 0, 0], ["Cm", "2d", 0, 0.5, 0.5], ["O", "4i", 0.2387, 0, 0.1579], ["O", "8j", 0.0472, 0.2409, 0.2875]], "relaxed_in": "r²SCAN+U (U = 1 eV on Np)", "starting_structure": "a guess, made by putting other elements into another crystal's structure, with its cell estimated from like compounds, by learned potentials and a fit to DFT's volumes"}, "ground_state": {"method": "r²SCAN+U", "program": "dft", "energy_above_hull_meV_per_atom": 0, "magnetic_order": "ferromagnetic"}, "notes_on_the_results": {"notes": ["The highest energy at which Ba 5p holds most of the states is −12.09 eV, and the next band begins 7.10 eV above that.", "The remaining notes are on the crystal's structure and ground state.", "The crystal's relaxation began in space group Fm-3m with 10 atoms in the primitive cell, and didn't keep that symmetry.", "The electrons with a U may settle in several states, and this is the lowest that a search found in this cell. An order of f orbitals can distort a crystal far more here than it really does."]}, "run_times": {"this_property": ["r²SCAN+U single point with density of states, 2 runs (40 atoms, 5×5×5 k-mesh, 11×11×11 k-mesh for the density of states, spin-polarised): 34 to 51 min each on 16 vCPUs (Intel Xeon).", "Of these, the runs added for the analysis of the shells (methods run: r²SCAN+U) used 14 vCPU-hours.", "Of these, the runs added for the analysis of the band edges (methods run: r²SCAN+U) used 8.9 vCPU-hours.", "A calculation may also rest on runs that weren't added for it."]}}